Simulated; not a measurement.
{"formula": "Ba3Cu2Al9", "space_group": "Immm", "property": "Bader charges", "method": {"name": "r²SCAN, with Bader's analysis of the density", "program": "our DFT code", "known_error": "In our tests on over 100 crystals, our DFT code's and VASP's mean charges of an element differed by 0.01 e in the median, and by about 0.3 e at most, in perchlorates, where our DFT code's match a calculation with all the electrons."}, "notes": ["Sites are numbered by element in the order of the structure's list, and are given only where an element's atoms differ by 0.05 e or more.", "A Bader charge is not an oxidation state: in a salt it's usually smaller, and in an alloy it also counts how the atoms share the space.", "Our own script averages the atoms' charges, and gives any maximum of the density on a bond between two like atoms of a non-metal or metalloid to those atoms.", "Electrons between the atoms, as in an electride, count as an atom's unless the density has a maximum there."], "values": {"mean_charges_e": {"Ba": 1.09, "Cu": -1.59, "Al": -0.01}, "charges_of_unlike_sites_e": {"Ba1": 1.18, "Ba2": 1.05, "Al1": -0.46, "Al2": 0.22, "Al3": -0.13}, "mean_basin_volumes_Å3": {"Ba": 28.7, "Cu": 24.2, "Al": 21.5}}, "structure": {"cell": {"a": 4.318, "b": 12.033, "c": 12.625}, "sites": [["Ba", "2a", 0, 0, 0], ["Ba", "4i", 0, 0, 0.2916], ["Cu", "4h", 0, 0.2131, 0.5], ["Al", "2d", 0.5, 0, 0.5], ["Al", "8l", 0, 0.303, 0.1061], ["Al", "8l", 0, 0.3051, 0.3193]], "relaxed_in": "r²SCAN", "starting_structure": "a calculated one from the Alexandria database"}, "ground_state": {"method": "r²SCAN", "program": "our DFT code", "energy_above_hull_meV_per_atom": 96, "magnetic_order": "none"}, "run_times": {"this_property": ["Our DFT code, r²SCAN single point with Bader charges (14 atoms, 288 k-points): 13 s on 16 vCPUs (AMD EPYC)."]}}